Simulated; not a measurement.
{"formula": "SrLaZn4", "space_group": "Imm2", "property": "Bader charges", "method": {"name": "r²SCAN, with Bader's analysis of the density", "program": "our DFT code", "known_error": "In our tests on over 100 crystals, our DFT code's and VASP's mean charges of an element differed by 0.01 e in the median, and by about 0.3 e at most, in perchlorates, where our DFT code's match a calculation with all the electrons."}, "notes": ["A Bader charge is not an oxidation state: in a salt it's usually smaller, and in an alloy it also counts how the atoms share the space.", "Our own script averages the atoms' charges, and gives any maximum of the density on a bond between two like atoms of a non-metal or metalloid to those atoms.", "Electrons between the atoms, as in an electride, count as an atom's unless the density has a maximum there."], "structure": {"cell": {"a": 4.639, "b": 7.676, "c": 7.722}, "sites": [["Sr", "2a", 0, 0, 0], ["La", "2b", 0, 0.5, 0.0757], ["Zn", "4d", 0, 0.1873, 0.3736], ["Zn", "4d", 0, 0.2958, 0.7058]], "relaxed_in": "r²SCAN", "starting_structure": "a calculated one from the Open Quantum Materials Database"}, "values": {"mean_charges_e": {"Sr": 1.3, "La": 1.33, "Zn": -0.66}, "mean_basin_volumes_Å3": {"Sr": 19.7, "La": 24.9, "Zn": 23.2}}, "ground_state": {"method": "r²SCAN", "program": "our DFT code", "energy_above_hull_meV_per_atom": 6, "magnetic_order": "none"}, "notes_on_the_results": {"notes": ["The remaining notes are on the crystal's structure and ground state.", "Another structure of this formula, one built by analogy with a form of SrErZn₄, in space group P6/mmm, lies 6 meV per atom below the crystal."]}, "run_times": {"this_property": ["Our DFT code, r²SCAN single point with Bader charges (6 atoms, 768 k-points): 28 s on 4 vCPUs (AMD EPYC)."]}}